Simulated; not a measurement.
{"material": "amorphous SmYO₃ on GaN", "family": "amorphous insulators on GaN and silicon carbide", "design": {"channel": "GaN", "host": "Sm", "guest": "Y", "share": 0.5, "nitrogen": 0}, "what": "one cell of amorphous SmYO₃", "formula": "Sm19Y19O57", "method": "Quenched from the melt with the learned potential PET-MAD, which also gave the vibrations, and relaxed with its cell in r²SCAN (our DFT code). The gap with vibrations is from one snapshot, so its difference from the gap at rest is noisy. A gap is at Γ. It passes over one filled level for every 20 anions, and up to as many empty ones that are spread over fewer than ten atoms. The optical permittivity is from r²SCAN in VASP.", "check_against_measurements": {"summary": "Barriers for holes were compared with 18 photoemission values from three groups, mostly of simple oxides on GaN. A change of insulator within one group's values was 0.63 eV off, against 1.03 eV for predicting no change, but among the metal oxides alone it was hardly better than predicting no change. Barriers for electrons failed the same check (1.6 eV off, no better than no change), and oxynitrides, the interface's own dipole and the other properties are unchecked.", "properties": {"barrier for holes": {"bar": "missed, with an error in a change of 0.63 eV, where 0.5 was allowed and predicting no change gives 1.03", "least_change_taken_as_resolved": "0.65 eV"}}, "failed": {"barrier for electrons": "an error in a change of 1.63 eV, against a bar of 0.50 and 1.60 for predicting no change"}}, "known_limit": "Against 12 measured cases on GaN and SiC, ten of this method's conduction edges were within about 0.8 eV, as often high as low. MgO's was about 3 eV too low, and that of an oxide of Al and Ti 1.5 eV too high. So a change in the barrier for electrons between insulators was no better than predicting none. Where our DFT code holds a lanthanide's 4f shell in the core, it uses pslibrary's PAW files with an added f projector. That projector was set by agreement with VASP, so a repeat in VASP isn't wholly independent.", "caveats": ["The learned potential treated Sm as Y. DFT has Sm with its 4f shell in the core, so the edges leave out any 4f levels.", "By our own rule, a cell is partly crystallised if its cations' strongest Bragg peak is over half a perfect crystal's. Glassy ones have 0.15 to 0.4 of it, and some lie between.", "The hybrid's gaps of these glasses can miss those of real films by about 2 eV either way. Silica's is 9.9 eV against a measured 8.9 (Afanas'ev and Stesmans, 2000), and MgO's barriers on GaN are 2.3 eV for holes and 0.1 for electrons, against a measured 1.2 and 2.8 (Supardan and colleagues, 2019)."], "quench_ps": 13.8, "partly_crystallised": false, "density_g_cm3": 5.953, "optical_permittivity_zz": 3.865, "gap_ev": {"r2scan": 3.95, "hse06": 4.923, "dielectric_dependent_pbe0": 5.733, "dielectric_dependent_pbe0_with_vibrations": 5.579}, "cations": {"Sm": {"anions_around": 6.053, "median_bond_angstrom": 2.35}, "Y": {"anions_around": 5.842, "median_bond_angstrom": 2.273}}, "largest_force_left_ev_angstrom": 0.022, "structure_from_learned_potential": {"lattice_angstrom": [[11.366, 0.0, 0.0], [0.0, 11.366, 0.0], [0.0, 0.0, 11.366]], "sites_fractional": [["O", 0.8838, 0.011, 0.3249], ["Y", 0.0188, 0.1231, 0.7245], ["Y", 0.5019, 0.3007, 0.8763], ["O", 0.104, 0.6277, 0.3848], ["Sm", 0.0016, 0.1301, 0.1842], ["Sm", 0.6753, 0.2223, 0.6559], ["O", 0.4288, 0.0179, 0.4945], ["O", 0.8256, 0.1484, 0.7575], ["O", 0.8053, 0.328, 0.5425], ["O", 0.208, 0.0362, 0.7444], ["Sm", 0.7613, 0.9226, 0.2019], ["O", 0.1567, 0.5049, 0.8586], ["Y", 0.0419, 0.6769, 0.5867], ["O", 0.8301, 0.6613, 0.9762], ["Y", 0.0414, 0.8283, 0.3164], ["Sm", 0.2922, 0.6887, 0.4711], ["Sm", 0.1834, 0.574, 0.2039], ["O", 0.3483, 0.672, 0.2686], ["Sm", 0.6685, 0.4285, 0.394], ["O", 0.628, 0.6138, 0.304], ["Y", 0.8399, 0.4668, 0.6672], ["Sm", 0.2742, 0.0141, 0.3549], ["O", 0.8588, 0.5157, 0.3508], ["O", 0.3885, 0.4348, 0.7664], ["O", 0.1402, 0.2337, 0.0831], ["O", 0.6707, 0.8675, 0.3826], ["O", 0.2379, 0.9446, 0.9809], ["O", 0.1301, 0.9872, 0.2207], ["Y", 0.0323, 0.4343, 0.3985], ["O", 0.3163, 0.4892, 0.0957], ["Sm", 0.3123, 0.3009, 0.1607], ["O", 0.6995, 0.2534, 0.3265], ["O", 0.1295, 0.7549, 0.1383], ["O", 0.2632, 0.259, 0.5703], ["O", 0.9574, 0.0764, 0.553], ["O", 0.518, 0.7592, 0.1041], ["O", 0.0207, 0.5113, 0.0881], ["O", 0.7005, 0.5587, 0.5511], ["Y", 0.5451, 0.8889, 0.5912], ["Y", 0.7002, 0.2684, 0.1325], ["Sm", 0.0033, 0.6117, 0.8963], ["Sm", 0.5218, 0.5143, 0.6374], ["O", 0.6275, 0.6757, 0.8225], ["O", 0.6572, 0.2255, 0.9547], ["O", 0.539, 0.3605, 0.5228], ["Y", 0.016, 0.344, 0.9696], ["O", 0.2096, 0.4075, 0.3082], ["Sm", 0.5337, 0.815, 0.9123], ["Y", 0.5107, 0.542, 0.1562], ["O", 0.0376, 0.4746, 0.5889], ["O", 0.4908, 0.3897, 0.2648], ["O", 0.3451, 0.7354, 0.9284], ["O", 0.8881, 0.4447, 0.8599], ["O", 0.5179, 0.4812, 0.9697], ["O", 0.6454, 0.0747, 0.1841], ["Y", 0.8563, 0.1883, 0.4256], ["Sm", 0.3359, 0.545, 0.9151], ["O", 0.1179, 0.27, 0.8073], ["O", 0.3664, 0.2308, 0.9889], ["O", 0.5051, 0.1746, 0.731], ["Sm", 0.5575, 0.1072, 0.3495], ["O", 0.8793, 0.2369, 0.067], ["O", 0.369, 0.1853, 0.314], ["O", 0.4048, 0.9301, 0.2531], ["Y", 0.7689, 0.6876, 0.422], ["Sm", 0.8255, 0.9479, 0.513], ["Y", 0.2072, 0.4091, 0.6873], ["O", 0.8619, 0.7543, 0.2456], ["Y", 0.5145, 0.7774, 0.3084], ["O", 0.0456, 0.7978, 0.8566], ["O", 0.2117, 0.7173, 0.6524], ["O", 0.6802, 0.0867, 0.5124], ["Y", 0.3545, 0.1097, 0.645], ["O", 0.4381, 0.8961, 0.7505], ["Sm", 0.2138, 0.13, 0.929], ["O", 0.9286, 0.788, 0.4814], ["Y", 0.7918, 0.7815, 0.8067], ["O", 0.7074, 0.466, 0.1128], ["O", 0.907, 0.6458, 0.7187], ["O", 0.894, 0.9832, 0.0859], ["O", 0.7265, 0.8469, 0.6401], ["Y", 0.363, 0.3557, 0.4295], ["Sm", 0.3163, 0.8244, 0.1146], ["Y", 0.05, 0.8994, 0.0155], ["Sm", 0.7028, 0.5143, 0.9171], ["O", 0.7032, 0.9159, 0.9143], ["Sm", 0.8536, 0.5834, 0.1614], ["O", 0.9928, 0.2615, 0.3245], ["O", 0.0167, 0.0691, 0.912], ["O", 0.3339, 0.5101, 0.5428], ["O", 0.476, 0.737, 0.5021], ["Sm", 0.2475, 0.8462, 0.7923], ["O", 0.6553, 0.4087, 0.7511], ["Y", 0.7998, 0.0893, 0.9359], ["O", 0.1935, 0.8569, 0.4308]]}, "structure_after_r2scan": {"lattice_angstrom": [[11.281, 0.007, -0.19], [0.007, 11.638, 0.215], [-0.19, 0.215, 11.604]], "sites_fractional": [["O", 0.8744, 0.0181, 0.3243], ["Y", 0.015, 0.127, 0.7262], ["Y", 0.5022, 0.3036, 0.8731], ["O", 0.1009, 0.6253, 0.3815], ["Sm", 0.0025, 0.1321, 0.1903], ["Sm", 0.6691, 0.2231, 0.6508], ["O", 0.4287, 0.0128, 0.5041], ["O", 0.8254, 0.1554, 0.7594], ["O", 0.81, 0.3278, 0.5394], ["O", 0.2037, 0.0409, 0.7449], ["Sm", 0.7525, 0.9229, 0.1927], ["O", 0.1587, 0.4903, 0.8609], ["Y", 0.0371, 0.6678, 0.5866], ["O", 0.8322, 0.6589, 0.9719], ["Y", 0.0413, 0.8192, 0.3122], ["Sm", 0.287, 0.683, 0.4736], ["Sm", 0.1831, 0.5725, 0.2025], ["O", 0.3424, 0.6802, 0.2749], ["Sm", 0.6713, 0.4248, 0.3883], ["O", 0.6279, 0.6147, 0.2998], ["Y", 0.8407, 0.4641, 0.6652], ["Sm", 0.2723, 0.0114, 0.3607], ["O", 0.8653, 0.5157, 0.3507], ["O", 0.3911, 0.4381, 0.7635], ["O", 0.1443, 0.233, 0.0817], ["O", 0.6696, 0.8627, 0.3849], ["O", 0.2287, 0.9436, 0.9783], ["O", 0.1315, 0.9761, 0.2184], ["Y", 0.035, 0.4303, 0.4041], ["O", 0.3234, 0.5, 0.0957], ["Sm", 0.3204, 0.3067, 0.1608], ["O", 0.7011, 0.2502, 0.3186], ["O", 0.1178, 0.7543, 0.1334], ["O", 0.2643, 0.2568, 0.575], ["O", 0.9585, 0.076, 0.5576], ["O", 0.5202, 0.7647, 0.1119], ["O", 0.0248, 0.5055, 0.0803], ["O", 0.7098, 0.5581, 0.5443], ["Y", 0.5402, 0.8777, 0.5946], ["Y", 0.7054, 0.2677, 0.1277], ["Sm", 0.0106, 0.6121, 0.8943], ["Sm", 0.5226, 0.5202, 0.6272], ["O", 0.6242, 0.6828, 0.8257], ["O", 0.6636, 0.2348, 0.9499], ["O", 0.5401, 0.361, 0.5224], ["Y", 0.0219, 0.3453, 0.9646], ["O", 0.2086, 0.4057, 0.3107], ["Sm", 0.5373, 0.8225, 0.9146], ["Y", 0.5173, 0.5425, 0.1526], ["O", 0.0378, 0.4733, 0.5901], ["O", 0.4867, 0.3994, 0.2696], ["O", 0.3412, 0.7423, 0.9324], ["O", 0.892, 0.4468, 0.857], ["O", 0.5192, 0.4733, 0.9723], ["O", 0.6421, 0.0826, 0.1711], ["Y", 0.856, 0.187, 0.4288], ["Sm", 0.3407, 0.551, 0.9084], ["O", 0.1165, 0.2689, 0.8055], ["O", 0.3752, 0.2361, 0.9913], ["O", 0.4965, 0.1779, 0.7373], ["Sm", 0.5593, 0.0991, 0.3442], ["O", 0.8831, 0.239, 0.0625], ["O", 0.3715, 0.187, 0.3198], ["O", 0.4113, 0.9318, 0.2637], ["Y", 0.7754, 0.6811, 0.4108], ["Sm", 0.8268, 0.9423, 0.5131], ["Y", 0.2101, 0.4029, 0.6883], ["O", 0.8612, 0.7543, 0.243], ["Y", 0.514, 0.7699, 0.3131], ["O", 0.0214, 0.8091, 0.855], ["O", 0.2048, 0.7053, 0.6645], ["O", 0.683, 0.0908, 0.5086], ["Y", 0.3541, 0.1025, 0.6481], ["O", 0.4321, 0.9003, 0.7458], ["Sm", 0.2183, 0.1325, 0.93], ["O", 0.9292, 0.7816, 0.4761], ["Y", 0.8008, 0.7856, 0.8114], ["O", 0.7084, 0.4648, 0.1187], ["O", 0.9043, 0.6441, 0.7158], ["O", 0.8952, 0.9908, 0.09], ["O", 0.7225, 0.8608, 0.6548], ["Y", 0.3604, 0.3499, 0.4338], ["Sm", 0.3135, 0.8288, 0.1188], ["Y", 0.0403, 0.9037, 0.0136], ["Sm", 0.7049, 0.5126, 0.9126], ["O", 0.7167, 0.9157, 0.9215], ["Sm", 0.8607, 0.5832, 0.158], ["O", 0.9919, 0.2637, 0.3312], ["O", 0.012, 0.0713, 0.9111], ["O", 0.3252, 0.5002, 0.5398], ["O", 0.4807, 0.7229, 0.5096], ["Sm", 0.2366, 0.8497, 0.7922], ["O", 0.6578, 0.4126, 0.745], ["Y", 0.8032, 0.0964, 0.9355], ["O", 0.1872, 0.8526, 0.4365]]}, "run_times": ["r²SCAN and HSE06 on the channel's crystal in our DFT code (4 atoms): 11 s on 16 vCPUs (Intel Xeon).", "melt, quench and vibrations of the glass with PET-MAD, 6 runs (95 atoms): 977 to 1,296 s each on 4 vCPUs (AMD EPYC, Intel Xeon).", "r²SCAN relaxation of the glass in our DFT code, 6 runs (95 atoms): 99 to 874 s each on 16 vCPUs (AMD EPYC, Intel Xeon).", "levels of the glass in our DFT code, once with HSE06 and twice with dielectric-dependent PBE0, 6 runs (95 atoms): 330 to 660 s each on 16 vCPUs (Intel Xeon).", "melt and quench of the insulator on the channel with PET-MAD, 10 runs (277 atoms): 821 to 1,346 s each on 16 vCPUs (AMD EPYC).", "r²SCAN relaxation of the stack in our DFT code, 10 runs (367 atoms): 501 to 1,569 s each on 16 vCPUs (AMD EPYC, Intel Xeon)."]}